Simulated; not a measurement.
{"formula": "Ag2PbF6", "space_group": "P-1", "property": "band gap", "method": {"name": "HSE06, without phonons or spin–orbit coupling, but for the values that name the coupling", "program": "dft", "known_error": "We have no test on such magnets, and in our tests on 44 magnetic insulators of 3d metals HSE06 missed the measured gap by 0.7 eV on average."}, "notes": ["Whether the gap is direct is judged in the zone of the magnetic cell, which is twice as large as the crystal's primitive cell and folds its bands.", "That is with the moments along c, and is only an estimate, since a magnet's band edges may be other states in the two methods.", "The remaining notes are on the crystal's structure and ground state.", "r²SCAN+rVV10 can choose the wrong magnetic order, or give one to a crystal that really has none."], "structure": {"cell": {"a": 4.168, "b": 5.409, "c": 6.709, "alpha": 111.01, "beta": 100.98, "gamma": 93.81}, "sites": [["Ag", "2i", 0.438, 0.2947, 0.6788], ["Pb", "1a", 0, 0, 0], ["F", "2i", 0.0578, 0.7265, 0.3048], ["F", "2i", 0.3365, 0.2569, 0.3565], ["F", "2i", 0.4767, 0.7502, 0.0189]], "relaxed_in": "r²SCAN+rVV10", "starting_structure": "a calculated one from the Alexandria database"}, "values": {"band_gap_eV": 2.34, "gap_type": "indirect", "least_direct_gap_eV": 2.45, "band_gap_with_spin_orbit_eV": 2.3, "sizes_of_the_largest_moments_within_atomic_spheres_μB": {"Ag": 0.57}}, "ground_state": {"method": "r²SCAN+rVV10", "program": "dft", "energy_above_hull_meV_per_atom": 62, "band_gap_eV": 0.86, "band_gap_with_spin_orbit_eV": 0.83, "magnetic_order": "antiferromagnetic"}, "notes_on_the_results": {"notes": ["The gap with spin–orbit coupling is HSE06's, less the 0.04 eV that the coupling takes from the gap in r²SCAN+rVV10 on this structure.", "The remaining notes are on the crystal's structure and ground state.", "The crystal's relaxation began in space group C2/m with 9 atoms in the primitive cell, and didn't keep that symmetry.", "Another structure of this formula, one from Alexandria in space group P2_1/c, lies 18 meV per atom below the crystal."]}, "run_times": {"this_property": ["HSE06 single point with band energies (18 atoms, 36 k-points, bands at 11 k-points, spin-polarised): 86 s on 16 vCPUs (Intel Xeon)."]}}